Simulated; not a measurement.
{"formula": "K5Pb2S5", "space_group": "C2/m", "property": "lattice thermal conductivity", "of": {"temperature_K": 300}, "method": {"name": "harmonic phonons by finite displacements in r²SCAN+rVV10", "program": "Our DFT code for the forces and phonopy 4.13 for the interpolation, with our own scripts for the force constants and sums", "known_error": "In our tests of r²SCAN, 11 of 136 crystals with a measured structure had an imaginary mode, and in 7 crystals whose lowest mode was at 20i to 73i cm⁻¹, VASP's lay within 9 cm⁻¹ of it."}, "notes": ["The electrons are smeared by 0.15 eV, which weakens any anomaly that comes from the Fermi surface.", "In a metal an imaginary mode can depend on the functional: in our test on a compound without moments, one of about 70i cm⁻¹ in r²SCAN was a real 75 in PBEsol.", "The k-points can move a metal's low modes far: in our tests a denser mesh raised one by half in one metal, and made a large imaginary one real in another.", "Wavevectors q are in the reciprocal axes of the conventional cell.", "The vibrations are calculated without spin–orbit coupling, which can shift them with such heavy atoms."], "caution": "Some of these results are doubtful; see the notes after them.", "values": {"conductivity_W_per_m_K": null}, "structure": {"cell": {"a": 14.289, "b": 4.493, "c": 12.159, "beta": 109.96}, "sites": [["K", "2a", 0, 0, 0], ["K", "4i", 0.1619, 0, 0.5593], ["K", "4i", 0.245, 0, 0.8595], ["Pb", "4i", 0.4503, 0, 0.703], ["S", "2d", 0, 0.5, 0.5], ["S", "4i", 0.1644, 0, 0.289], ["S", "4i", 0.3969, 0, 0.1095]], "relaxed_in": "r²SCAN+rVV10", "starting_structure": "a calculated one from the Alexandria database"}, "ground_state": {"method": "r²SCAN+rVV10", "program": "our DFT code", "energy_above_hull_meV_per_atom": 45, "magnetic_order": "none"}, "notes_on_the_results": {"notes": ["No conductivity was calculated, since the Boltzmann equation needs every phonon to be real.", "The imaginary modes weren't calculated again with more k-points, although too few can make one where the bands are steep.", "There are imaginary modes at 2 of the 6 wavevectors that were calculated. The lowest calculated mode is 110i cm⁻¹ at q = (1/2, 1/2, 0). It has 96% of its kinetic energy on S, and moves the atoms mostly along b. S moves furthest. So the crystal, as calculated, would distort at 0 K, unless zero-point motion prevents it. Heat can make such a structure stable, which harmonic phonons can't show."]}, "run_times": {"this_property": ["Our DFT code, r²SCAN+rVV10 single point, 106 runs: from 8 s (12 atoms, 200 k-points) to 2.8 min (24 atoms, 100 k-points) on 16 vCPUs, summing to 73 min.", "phonopy, phonon spectrum and thermal properties from given force constants (12 atoms): 1 s on 4 vCPUs (AMD EPYC).", "phonopy, phonon density of states from given force constants (12 atoms): 2 s on 4 vCPUs (AMD EPYC).", "Together these used 19 vCPU-hours."]}}